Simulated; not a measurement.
{"formula": "Sc3Se2S2", "space_group": "C2/m", "property": "relaxed structure and formation energy", "method": {"name": "r²SCAN", "program": "dft", "known_error": "On compounds other than oxides and halides in our tests, it missed measured formation enthalpies by 0.06 eV per atom and volumes by 1.6% on average. Its competing phases and elements may have used one too. Put on one zero, their energies agreed within 0.13 meV per atom in nine of ten, but about one magnetic run in fifty ended in another state."}, "notes": ["A learned potential took the relaxation's first steps, and DFT finished it. No distortion of lower symmetry was looked for, except any that an order of spins or orbitals brings, so the crystal may be unstable against one.", "The hull is built from a list of measured and predicted phases of these elements, in the same method. Most of those were relaxed by a learned potential and then loosely by DFT, which in a few left the potential's cell as it was.", "In our tests the cohesive energies of 22 transition metals missed by 0.4 eV per atom on average, and a compound carries its elements' errors in proportion.", "The states at the Fermi level are averaged over about 0.1 eV.", "A label such as Sc1 counts that element's sites, in the structure's order.", "The formation energy is relative to hcp Sc (ferromagnetic in r²SCAN, unlike the real metal; the moments lower it by about 40 meV per atom), trigonal Se and orthorhombic S₈."], "structure": {"cell": {"a": 12.706, "b": 3.797, "c": 6.491, "beta": 103.58}, "sites": [["Sc", "2a", 0, 0, 0], ["Sc", "4i", 0.2482, 0, 0.7378], ["Se", "4i", 0.3805, 0, 0.1399], ["S", "4i", 0.1357, 0, 0.3587]], "relaxed_in": "r²SCAN", "before_relaxation": {"source": "a calculated one from the Alexandria database", "space_group": "C2/m", "cell": {"a": 12.732, "b": 3.803, "c": 6.499, "beta": 103.59}, "sites": [["Sc", "2a", 0, 0, 0], ["Sc", "4i", 0.2497, 0, 0.7383], ["Se", "4i", 0.3811, 0, 0.1424], ["S", "4i", 0.135, 0, 0.3598]]}}, "values": {"formation_energy_eV_per_atom": -2.083, "energy_above_hull_meV_per_atom": 14, "cohesive_energy_eV_per_atom": 5.38, "band_gap_eV": 0.0, "states_at_fermi_level_per_eV_per_atom": 0.35, "unenhanced_sommerfeld_coefficient_mJ_per_K2_per_mol_of_atoms": 0.83, "density_g_per_cm3": 3.89, "volume_Å3_per_atom": 21.74, "magnetic_order": "none", "dimensions_of_bonding": 3, "is_polar": false, "nearest_neighbours_Å": {"Sc–S": 2.54, "Sc–Se": 2.72}, "neighbours": {"Sc1": "2 S at 2.55 Å and 4 Se at 2.72 Å [ScS₂Se₄ octahedron]", "Sc2": "3 S (1 at 2.54 and 2 at 2.57 Å) and 3 Se (2 at 2.74 and 1 at 2.75 Å) [ScS₃Se₃ octahedron, angles 88 to 95°]", "Se": "5 Sc (2 at 2.72, 2 at 2.74 and 1 at 2.75 Å)", "S": "4 Sc (1 at 2.54, 1 at 2.55 and 2 at 2.57 Å)"}, "shortest_distances_of_other_pairs_Å": {"Sc–Sc": 3.63}, "lowest_mixture_of_other_formulas": [{"formula": "Sc5S6", "space_group": "C2/m", "share_of_atoms": 0.524, "formation_energy_eV_per_atom": -2.213, "structure_is_from": "Alexandria"}, {"formula": "Sc2Se3", "space_group": "Fddd", "share_of_atoms": 0.476, "formation_energy_eV_per_atom": -1.97, "structure_is_from": "the Materials Project"}], "energy_above_that_mixture_meV_per_atom": 14}, "notes_on_the_results": {"notes": ["Another structure of this formula, one from Alexandria in space group C2/m too but with its atoms arranged differently, lies 11 meV per atom below the crystal. That structure has a formation energy of −2.094 eV per atom and 21.3 Å³ per atom, and is listed with 7 atoms in its primitive cell. On its own mesh of k-points, that structure's gap is zero in r²SCAN.", "No lower state came from starting with parallel spins."]}, "run_times": {"relaxation_and_ground_state": ["The learned potential PET-MAD, first guess at the structure, which DFT may not use (7 atoms): 15 s on 4 vCPUs (AMD EPYC).", "r²SCAN single point, 4 runs (7 atoms): from 11 s (72 k-points, spin-polarised) to 17 s (225 k-points, spin-polarised, light settings) on 4 vCPUs (AMD EPYC), summing to 53 s.", "r²SCAN single point (7 atoms, 640 k-points): 10 s on 16 vCPUs (AMD EPYC).", "r²SCAN relaxation (7 atoms, 240 k-points, 5 steps): 10 s on 16 vCPUs (AMD EPYC).", "r²SCAN single point with band energies (7 atoms, 288 k-points, bands at 451 k-points): 12 s on 16 vCPUs (AMD EPYC).", "Together these used 13 vCPU-minutes."]}}